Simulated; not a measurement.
{"formula": "YPd3B", "space_group": "P4mm", "property": "Bader charges", "method": {"name": "r²SCAN, with Bader's analysis of the density", "program": "our DFT code", "known_error": "In our tests on over 100 crystals, our DFT code's and VASP's mean charges of an element differed by 0.01 e in the median, and by about 0.3 e at most, in perchlorates, where our DFT code's match a calculation with all the electrons."}, "notes": ["Sites are numbered by element in the order of the structure's list, and are given only where an element's atoms differ by 0.05 e or more.", "A Bader charge is not an oxidation state: in a salt it's usually smaller, and in an alloy it also counts how the atoms share the space.", "Our own script averages the atoms' charges, and gives any maximum of the density on a bond between two like atoms of a non-metal or metalloid to those atoms.", "Electrons between the atoms, as in an electride, count as an atom's unless the density has a maximum there."], "values": {"mean_charges_e": {"Y": 1.84, "Pd": -0.62, "B": 0.02}, "charges_of_unlike_sites_e": {"Pd1": -0.83, "Pd2": -0.52}, "mean_basin_volumes_Å3": {"Y": 14.2, "Pd": 18.5, "B": 8.2}}, "structure": {"cell": {"a": 3.985, "c": 4.909}, "sites": [["Y", "1a", 0, 0, 0], ["Pd", "1b", 0.5, 0.5, 0.1082], ["Pd", "2c", 0.5, 0, 0.5075], ["B", "1b", 0.5, 0.5, 0.6834]], "relaxed_in": "r²SCAN", "starting_structure": "a calculated one from the Open Quantum Materials Database"}, "ground_state": {"method": "r²SCAN", "program": "our DFT code", "energy_above_hull_meV_per_atom": 67, "magnetic_order": "none"}, "run_times": {"this_property": ["Our DFT code, r²SCAN single point with Bader charges (5 atoms, 1,134 k-points): 27 s on 4 vCPUs (Intel Xeon)."]}}